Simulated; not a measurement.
{"formula": "Ba2IrAl", "space_group": "R3m", "property": "electric field gradients and quadrupole couplings", "method": {"name": "r²SCAN+rVV10", "program": "our DFT code", "known_error": "In our tests on 74 crystals, none a known magnet or with a U, 83 quadrupole couplings lay typically 10% from the measured ones, but small ones can be far off, and in four salts with nearly degenerate d orbitals Fe's Mössbauer splittings were mostly 1.6 to 3 times too large."}, "notes": ["The gradients are for atoms at rest. Vzz is the tensor's principal value of largest size. A coupling is the size of eQVzz/h, for the isotope's tabulated quadrupole moment Q (Stone, IAEA, INDC(NDS)-0833, 2021). A site's number counts its element's sites in the structure's order. The gradients are calculated with harder PAW data than usual, which can change the gradients at elements other than Ir by about a tenth.", "Spin–orbit coupling is left out, which can move the gradients at and beside Ir. In our tests it moved some heavy elements' by next to nothing, and Bi's in Bi₂Se₃ by over half.", "The gradient at Ir is less sure than the known error says. In our repeats of gradients over 0.3 × 10²¹ V/m² that passed our other checks, our DFT code's and VASP's sizes differed by over a quarter at 17 of 48 sites of Ni and 12 of 44 of Ir, against 4% of all others.", "The gradients are those of the magnetic state, whose order, uneven filling of the orbitals or slight distortion can give a site a gradient or an asymmetry that the structure's symmetry forbids. Where it makes a site's atoms differ, the largest is given. An NQR line leaves out the hyperfine field of that order, which would split it."], "caution": "Some of these results are doubtful; see the notes after them.", "structure": {"cell": {"a": 4.341, "c": 26.598}, "sites": [["Ba", "3a", 0, 0, 0], ["Ba", "3a", 0, 0, 0.1706], ["Ir", "3a", 0, 0, 0.4182], ["Al", "3a", 0, 0, 0.752]], "relaxed_in": "r²SCAN+rVV10", "starting_structure": "a calculated one from the Alexandria database"}, "values": {"sites": {"Ba1": {"Vzz_1e21_V_per_m2": -7.82, "asymmetry": 0.0, "isotope": "137Ba", "quadrupole_coupling_size_MHz": 44.6, "highest_NQR_line_MHz": 22.3}, "Ba2": {"Vzz_1e21_V_per_m2": -7.01, "asymmetry": 0.0, "isotope": "137Ba", "quadrupole_coupling_size_MHz": 40.0, "highest_NQR_line_MHz": 20.0}, "Al": {"Vzz_1e21_V_per_m2": 3.39, "asymmetry": 0.0, "isotope": "27Al", "quadrupole_coupling_size_MHz": 12.0, "highest_NQR_line_MHz": 3.6}}}, "ground_state": {"method": "r²SCAN+rVV10", "program": "our DFT code", "energy_above_hull_meV_per_atom": 110, "magnetic_order": "ferromagnetic", "kind_of_order_is_decided_in_this_method": false}, "notes_on_the_results": {"notes": ["By Löwdin's projections, Ir's d orbitals hold 8.25 electrons, and dxy + dx²−y² − (dxz + dyz)/2 − dz² is −0.08, with z along the axis of Vzz. These counts move charge from anions to cations, so they compare only between sites with like neighbours, and to about 0.03 electron. A positive imbalance makes Vzz more positive, but uneven p orbitals, which aren't counted, often outweigh it.", "At Ba1, Ba2 and Al, a coarser mesh of k-points may change the gradient by up to a quarter, or by 0.04 × 10²¹ V/m² where it is small.", "The remaining notes are on the crystal's structure and ground state.", "The crystal's relaxation began in space group Cm with 4 atoms in the primitive cell, and ended within 0.03 Å of the higher symmetry of space group R3m.", "The magnetic order is undecided, since a rougher run with opposed spins, which are slight within the atomic spheres, ended near or below parallel spins and wasn't followed up. DFT often gives a metal weak moments that the real one lacks, so this one's may not be real."]}, "run_times": {"this_property": ["Our DFT code, r²SCAN+rVV10 single point with electric field gradients, 2 runs (4 atoms, spin-polarised, 800 eV cutoff): 7.2 min (2,888 k-points) and 45 min (7,436 k-points) on 16 vCPUs (AMD EPYC).", "Our DFT code, r²SCAN+rVV10 single point, 2 runs (4 atoms, 1,575 k-points, spin-polarised): 1.9 to 2.4 min each on 16 vCPUs (AMD EPYC).", "Together these used 15 vCPU-hours."]}}